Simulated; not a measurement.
{"formula": "ZnRh3O6", "space_group": "Cmmm", "property": "plasma frequency and Fermi velocity", "method": {"name": "r²SCAN", "program": "The DFT code and BoltzTraP2 26.3.1", "known_error": "In our tests on 28 metals, its plasma frequencies missed the measured ones by 13% in the median and were mostly too high, most of all in the magnets Fe and FeSn, at 1.7 and 2.6 times the measured."}, "notes": ["BoltzTraP2 interpolated the bands from 300 irreducible k-points. The sums over the Fermi surface are at 300 K, without spin–orbit coupling. The plasma frequency is Drude's, unscreened. All electrons are taken to have one mean free path λ, which isn't calculated. Correlations that make electrons heavier are left out.", "These are the figures of the magnetic order that is given, and can change much with that order.", "The remaining notes are on the crystal's structure and ground state.", "Without a U, r²SCAN can turn an insulating oxide or halide with moments into a metal.", "r²SCAN can give a metal moments that are too large, or that the real one lacks, and can choose the wrong order."], "caution": "The crystal's structure or ground state is in some doubt; see the notes after the results.", "values": {"plasma_frequency_eV": 2.34, "rms_fermi_velocity_1e5_m_per_s": 2.15, "resistivity_times_mean_free_path_1e-16_ohm_m2": 23.2, "lowest_plasma_frequency_eV": 1.36, "highest_plasma_frequency_eV": 3.37, "resistivity_times_mean_free_path_along_best_axis_1e-16_ohm_m2": 14.5, "resistivity_times_mean_free_path_along_worst_axis_1e-16_ohm_m2": 44.4, "spin_polarisation_of_current_percent": -7}, "structure": {"cell": {"a": 7.162, "b": 9.987, "c": 3.055}, "sites": [["Zn", "2a", 0, 0, 0], ["Rh", "2b", 0.5, 0, 0], ["Rh", "4f", 0.25, 0.25, 0.5], ["O", "4j", 0, 0.1445, 0.5], ["O", "8p", 0.1862, 0.3647, 0]], "relaxed_in": "r²SCAN", "starting_structure": "a calculated one from the Alexandria database"}, "ground_state": {"method": "r²SCAN", "program": "dft", "energy_above_hull_meV_per_atom": 100, "magnetic_order": "ferromagnetic", "kind_of_order_is_decided_in_this_method": false}, "notes_on_the_results": {"notes": ["The plasma frequency is 3.37 eV along c, 1.82 along b and 1.36 along a, with a root mean square of 2.34.", "The resistivity times λ is 14.5 × 10⁻¹⁶ Ω m² along c, 26.6 along b and 44.4 along a, with a harmonic mean of 23.2.", "The mean plasma frequency is 1.60 eV for the majority spin and 1.71 eV for the minority spin, which add in squares. In these sums the two spins have 0.10 and 0.39 states per eV and atom, with root-mean-square velocities of 3.22 and 1.77 × 10⁵ m/s. With one relaxation time, the current's spin polarisation is 7%, in favour of the minority spin.", "The remaining notes are on the crystal's structure and ground state.", "The magnetic order is undecided, since the lowest states are too close to rank with confidence."]}, "run_times": {"this_property": ["r²SCAN single point with band energies, 3 runs (10 atoms, 784 k-points, spin-polarised): from 21 s (bands at 120 k-points) to 42 s (bands at 320 k-points) on 16 vCPUs (Intel Xeon), summing to 90 s.", "BoltzTraP2, band interpolation and Boltzmann transport, 2 runs (10 atoms): 8 s (12 bands, 120 irreducible k-points) and 8 s (11 bands, 300 irreducible k-points) on 4 vCPUs (Intel Xeon).", "Together these used 25 vCPU-minutes."]}}